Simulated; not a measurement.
{"formula": "Cu3Ag", "space_group": "Cmmm", "property": "orbital make-up of the electronic states", "method": {"name": "r²SCAN, with Löwdin's projections of the states", "program": "our DFT code", "known_error": "In our tests on 61 crystals, our DFT code and VASP agreed within 0.05 eV on a centre and 1 point on a share nine times in ten, but another choice of orbitals often changes a share by 10 to 60% of itself, and typically moves a centre by 0.1 eV, or by 0.3 for an early metal's d and 0.7 for a metal's p."}, "notes": ["Our DFT code projects the states on free atoms' orbitals, made orthogonal by Löwdin's method, and our own script averages over energy, so counts and shares are approximate.", "A shell's centre is the mean energy of the middle 80% of its filled states, over all its element's atoms, and its marks are the means around their 10% and 90% points. Its count includes its share of the bonds, so a formally empty shell has one too.", "Energies are from the Fermi level, and states are counted down to −12 eV. A shell may have gaps between its marks, so its centre is a mean and needn't be a level. Weight in a distant band can pull a mark far out, and the centre too.", "Densities of states are of both spins, and are converged to about 5%, except beside narrow peaks and in dips. Those at the Fermi level are averaged over about 0.1 eV, so beside a steep edge they take in its tail."], "caution": "Some of these results are doubtful; see the notes after them.", "structure": {"cell": {"a": 5.44, "b": 14.135, "c": 2.697}, "sites": [["Cu", "4e", 0.25, 0.25, 0], ["Cu", "4g", 0.2191, 0, 0], ["Cu", "4j", 0, 0.1296, 0.5], ["Ag", "4j", 0, 0.3802, 0.5]], "relaxed_in": "r²SCAN", "starting_structure": "a calculated one from the Open Quantum Materials Database"}, "values": {"filled_shells": {"Cu 3d": {"electrons_per_atom": 9.8, "centre_eV": -2.78, "lower_mark_eV": -4.3, "upper_mark_eV": -1.8}, "Ag 4d": {"electrons_per_atom": 9.8, "centre_eV": -5.32, "lower_mark_eV": -6.5, "upper_mark_eV": -3.0}}, "states_at_the_fermi_level_per_eV_per_atom": 0.28, "mean_states_per_eV_per_atom_in_ranges_from_the_fermi_level": {"−1.5 to 0 eV": 0.32, "−0.3 to 0 eV": 0.29, "0 to 0.3 eV": 0.27, "0 to 1.5 eV": 0.26}, "shares_at_the_fermi_level_percent": {"Cu 3d": 25, "Ag 4d": 5, "the rest": 71}, "states_at_the_fermi_level_per_eV_per_atom_of_its_element": {"Cu 3d": 0.092, "Ag 4d": 0.051}}, "ground_state": {"method": "r²SCAN", "program": "our DFT code", "energy_above_hull_meV_per_atom": 100, "magnetic_order": "none"}, "notes_on_the_results": {"notes": ["Within 1.5 eV of the Fermi level the density of states, per eV and atom and averaged over about 0.1 eV, is highest (0.50) at the lower end of that range. Within 1.5 eV of the Fermi level it is lowest (0.25) at the upper end of that range.", "The rest of the states lies in shells that aren't named, such as most elements' outer s, or in no orbital, as between the atoms. At the Fermi level it is so large that the named shells are a poor description. Most metals' empty p shells aren't projected on, so their neighbours' counts and shares take in part of that weight.", "The remaining notes are on the crystal's structure and ground state.", "Another structure of this formula, one from OQMD in space group P4/nmm, lies 42 meV per atom below the crystal."]}, "run_times": {"this_property": ["Our DFT code, r²SCAN single point with density of states (8 atoms, 637 k-points, 4,056-point k-mesh for the density of states): 54 s on 16 vCPUs (Intel Xeon)."]}}